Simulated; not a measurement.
{"formula": "BaP10", "space_group": "Cmc2_1", "property": "point defect", "of": {"defect": "Si on P's site", "site": ["P", "4a", 0, 0.4087, 0.2234]}, "method": {"name": "DD-RSH-CAM supercell at one k-point, with the atoms held where r²SCAN left them after a search in PBEsol, and corrected for its size", "program": "VASP 6.6.1, with our DFT code for the band gap and the permittivities, and pydefect 0.10.1 for the correction", "known_error": "Four deep acceptors' levels were 0.4 to 1.2 eV deeper than measured."}, "notes": ["VASP then ran DD-RSH-CAM on four of the defect's structures and on the perfect cell, with the atoms held. Those are the states that were stable in r²SCAN or might become so, and the hybrid hasn't tested any other charge. The valence-band top is the perfect cell's highest level, moved by r²SCAN's step from its k-point to the true top, and the gap of 2.0 eV is DD-RSH-CAM's by our DFT code. DD-RSH-CAM's share of exact exchange falls from 100% at short range to 12% at long range, which is the inverse of the crystal's electronic permittivity, and is half way between at 0.4 Å.", "Only the nearest neighbours are listed, so longer bonds may be left out.", "The remaining notes are on the crystal's structure and ground state.", "The gap in r²SCAN is typically 20 to 30% too narrow, by our tests."], "caution": "Some of these results are doubtful; see the notes after them.", "values": {"host_band_gap_eV": 2.04, "stable_charges": [1, 0, -1], "further_charges_may_be_stable": true, "transition_levels": [{"charges": "+1/0", "above_valence_band_eV": 0.8, "below_conduction_band_eV": 1.24}, {"charges": "0/-1", "above_valence_band_eV": 0.96, "below_conduction_band_eV": 1.07}]}, "structure": {"cell": {"a": 6.485, "b": 12.864, "c": 12.119}, "sites": [["Ba", "4a", 0, 0.1868, 0], ["P", "4a", 0, 0.0682, 0.4482], ["P", "4a", 0, 0.0907, 0.726], ["P", "4a", 0, 0.1879, 0.5779], ["P", "4a", 0, 0.3901, 0.4005], ["P", "4a", 0, 0.4087, 0.2234], ["P", "4a", 0, 0.4471, 0.9404], ["P", "8b", 0.2453, 0.3746, 0.8409], ["P", "8b", 0.2496, 0.0228, 0.1906]], "relaxed_in": "r²SCAN", "starting_structure": "a calculated one from the Materials Project"}, "ground_state": {"method": "r²SCAN", "program": "our DFT code", "energy_above_hull_meV_per_atom": 0, "magnetic_order": "none"}, "notes_on_the_results": {"notes": ["Charges from +3 to −1 were calculated, in a supercell of 66 atoms whose images lie 11.7 Å apart. There, at one mean-value k-point, away from Γ, VASP relaxed 21 defect structures with PBEsol, and then, with r²SCAN, the best at each charge that the defect held. A relaxation stops, often at its first step in the second functional, once it is predicted to gain under 4 meV more in the first or 8 meV in the second, and that gain is counted. One that runs out of steps may have up to 50 meV left. The size correction (after Kumagai and Oba) uses a static permittivity of 10.1 to 14.3 by axis. Of three sites it is on the one that is lowest at a charge of −1, by 0.15 and 0.62 eV in PBEsol. Its other charges were started only there, and on another site its levels may differ. Of the eight sites that P has, only three were calculated.", "A charge of +2 isn't counted, since its last carriers may belong to the host, and stay near the defect only in so small a cell. But it may be a real state of the defect.", "As the Fermi level rises through the gap, the defect's charge seems to go from +2 to +1, then 0, then −1. (+2/+1) isn't settled, and came out 0.05 eV above the valence-band top and 1.99 eV below the conduction-band bottom. (+1/0) lies 0.80 eV above the valence-band top and 1.24 eV below the conduction-band bottom. (0/−1) lies 0.96 eV above the valence-band top and 1.07 eV below the conduction-band bottom.", "Counting from the valence-band top, the study from r²SCAN's energies, in HSE06's gap of 1.9 eV, has (+1/0) at 0.70 eV; (0/−1) at 0.94 eV. That puts (+1/0) 1.24 eV and (0/−1) 1.01 eV below HSE06's conduction-band bottom.", "At a charge of −1, it has 3 P at 2.26 to 2.32 Å, where P had 3 P at 2.16 to 2.22 Å. At a charge of 0, with one unpaired electron and 42% of the atoms' spin on one Si, it has 3 P at 2.25 to 2.29 Å, where P had 3 P at 2.16 to 2.22 Å, and lies 0.3 Å off the site. At a charge of +1, it has 4 P at 2.26 to 2.64 Å, where P had 3 P at 2.16 to 2.22 Å, and lies 0.9 Å off the site, and one P atom has moved 0.9 Å towards the defect's site. At a charge of +2, with one unpaired electron and 42% of the atoms' spin on one P, it has 4 P at 2.27 to 2.46 Å, where P had 3 P at 2.16 to 2.22 Å, and lies 1.2 Å off the site, and one P atom has moved 1.3 Å towards the defect's site.", "That near the valence-band top, and at so high a charge, (+2/+1) may not lie in the gap at all, given the error of the correction for the cell's size.", "The charge 0 is stable by only 0.08 eV, which is within this method's error, so it may not be stable at all."]}, "run_times": {"this_property": ["Our DFT code, r²SCAN DFPT permittivity and Born charges with their ground state (22 atoms, 48 k-points, further k-points of its own for the field's response): 2.0 min on 16 vCPUs (AMD EPYC).", "Our DFT code, RPA@r²SCAN dielectric matrix at one q-point with its ground state (22 atoms, 3 k-points, 2,109 empty bands, 100 eV screening cutoff): 4.4 min on 16 vCPUs (AMD EPYC).", "Our DFT code, DD-RSH-CAM single point (22 atoms, 75 k-points): 4.1 min on 32 vCPUs (AMD EPYC).", "Our DFT code, DD-RSH-CAM's screened stand-in single point with band energies (22 atoms, 75 k-points, bands at 5 k-points): 6.5 min on 32 vCPUs (AMD EPYC).", "Our DFT code, r²SCAN single point (22 atoms, 24 k-points): 17 s on 4 vCPUs (Intel Xeon 6975P-C).", "Our DFT code, HSE06 single point with band energies (22 atoms, 75 k-points, bands at 5 k-points): 7.6 min on 32 vCPUs (Intel Xeon).", "Our DFT code, r²SCAN single point with band energies (22 atoms, 75 k-points, bands at 4 k-points): 14 s on 4 vCPUs (AMD EPYC 9R45).", "Our DFT code, r²SCAN DFPT Γ-point phonons, permittivity and Born charges with their ground state (22 atoms, 48 k-points, further k-points of its own for the field's response): 2.4 min on 16 vCPUs (AMD EPYC).", "pydefect, finite-size charge corrections, 25 runs: 2 to 3 s each on 4 vCPUs, summing to 57 s.", "Its runs, timed or not, include those on the perfect crystal, and the semilocal search for the defect's structures."]}}